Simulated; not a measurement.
{"formula": "Sr2NiIr3As4", "space_group": "P-4m2", "property": "relaxed structure and formation energy", "method": {"name": "r²SCAN", "program": "dft", "known_error": "On compounds other than oxides and halides in our tests, it missed measured formation enthalpies by 0.06 eV per atom and volumes by 1.6% on average. Its competing phases and elements may have used any of our builds. Put on one zero, their energies agreed within 0.13 meV per atom in nine of ten, but about one magnetic run in fifty ended in another state."}, "notes": ["A learned potential took the relaxation's first steps, and DFT finished it. No distortion of lower symmetry was looked for, except any that an order of spins or orbitals brings, so the crystal may be unstable against one.", "The values with spin–orbit coupling rest on a further run, with no atom moved. All the others leave it out.", "The hull is built from a list of measured and predicted phases of these elements, in the same method. Most of those were relaxed by a learned potential and then loosely by DFT, which in a few left the potential's cell as it was.", "In our tests the cohesive energies of 22 transition metals missed by 0.4 eV per atom on average, and a compound carries its elements' errors in proportion.", "The states at the Fermi level are averaged over about 0.1 eV.", "A label such as Ir1 counts that element's sites, in the structure's order.", "Our list of phases has no other structure of this formula, so none was compared."], "values": {"formation_energy_eV_per_atom": -0.647, "energy_above_hull_meV_per_atom": 81, "cohesive_energy_eV_per_atom": 4.76, "band_gap_eV": 0.0, "states_at_fermi_level_per_eV_per_atom": 0.53, "unenhanced_sommerfeld_coefficient_mJ_per_K2_per_mol_of_atoms": 1.24, "density_g_per_cm3": 9.88, "volume_Å3_per_atom": 18.66, "magnetic_order": "none", "formation_energy_with_spin_orbit_eV_per_atom": -0.641, "band_gap_with_spin_orbit_eV": 0.0, "states_at_fermi_level_with_spin_orbit_per_eV_per_atom": 0.49, "dimensions_of_bonding": 3, "is_polar": false, "nearest_neighbours_Å": {"Ir–As": 2.47, "Ni–As": 2.51, "Sr–As": 3.25}, "neighbours": {"Sr": "8 As (4 at 3.25 and 4 at 3.33 Å), 2 Ni at 3.30 Å and 6 Ir (2 at 3.30 and 4 at 3.34 Å) [1 more As at 3.70 Å]", "Ni": "4 As at 2.51 Å and 4 Ir at 3.09 Å [NiAs₄ tetrahedron, angles 104 to 121°]", "Ir1": "4 As at 2.51 Å and 4 Ni at 3.09 Å [IrAs₄ tetrahedron, angles 104 to 121°]", "Ir2": "5 As (4 at 2.47 and 1 at 2.51 Å) [distorted IrAs₅ square pyramid]", "As1 and As2": "4 Ir at 2.47 Å and 4 Sr at 3.25 Å", "As3": "3 Ir at 2.51 Å, 2 Ni at 2.51 Å and 4 Sr at 3.33 Å"}, "shortest_distances_of_other_pairs_Å": {"Ir–Ir": 3.84}, "lowest_mixture_of_other_formulas": [{"formula": "SrIr2As2", "space_group": "P3_221", "share_of_atoms": 0.733, "formation_energy_eV_per_atom": -0.725, "structure_is_by_analogy": true}, {"formula": "SrNi5As3", "space_group": "Cmcm", "share_of_atoms": 0.18, "formation_energy_eV_per_atom": -0.551, "structure_is_from": "the Materials Project"}, {"formula": "SrAs", "space_group": "P-62m", "share_of_atoms": 0.067, "formation_energy_eV_per_atom": -1.291, "structure_is_from": "the Materials Project"}, {"formula": "IrAs2", "space_group": "P2_1/c", "share_of_atoms": 0.02, "formation_energy_eV_per_atom": -0.555, "structure_is_from": "the Materials Project"}], "energy_above_that_mixture_meV_per_atom": 81}, "structure": {"cell": {"a": 4.374, "c": 9.755}, "sites": [["Sr", "2g", 0, 0.5, 0.2533], ["Ni", "1a", 0, 0, 0], ["Ir", "1b", 0.5, 0.5, 0], ["Ir", "2g", 0, 0.5, 0.6167], ["As", "1c", 0.5, 0.5, 0.5], ["As", "1d", 0, 0, 0.5], ["As", "2g", 0, 0.5, 0.8738]], "relaxed_in": "r²SCAN", "before_relaxation": {"source": "a calculated one from the Alexandria database", "space_group": "P-4m2", "cell": {"a": 4.385, "c": 9.937}, "sites": [["Sr", "2g", 0, 0.5, 0.2522], ["Ni", "1a", 0, 0, 0], ["Ir", "1b", 0.5, 0.5, 0], ["Ir", "2g", 0, 0.5, 0.6207], ["As", "1c", 0.5, 0.5, 0.5], ["As", "1d", 0, 0, 0.5], ["As", "2g", 0, 0.5, 0.8733]]}}, "notes_on_the_results": {"notes": ["Through its 8 As, Sr shares faces with 4 Sr and 5 Ir, edges with 4 Sr, 2 Ni and 2 Ir, and corners with 4 Sr, 4 Ni and 8 Ir. Through its 4 As, Ni shares edges with 4 Sr and 4 Ir, and corners with 8 Sr, 4 Ni (Ni–As–Ni 121°) and 4 Ir. Through its 4 As, Ir1 shares edges with 4 Sr and 4 Ni, and corners with 8 Sr and 8 Ir (Ir–As–Ir 119 to 121°). Through its 5 As, Ir2 shares faces with 5 Sr, edges with 4 Ir, and corners with 4 Sr, 2 Ni and 6 Ir (Ir–As–Ir 119 to 125°).", "The formation energy is relative to fcc Sr (ferromagnetic in r²SCAN, unlike the real metal; the moments lower that metal by about 8 meV per Sr atom), ferromagnetic fcc Ni, fcc Ir and black As (not its usual form).", "No lower state came from starting with parallel or opposed spins."]}, "run_times": {"relaxation_and_ground_state": ["The learned potential PET-OMat, first guess at the structure, which DFT may not use (10 atoms): 7 s on 4 vCPUs (Intel Xeon).", "r²SCAN single point, 9 runs (10 atoms): from 8 s (256 k-points, light settings) to 26 s (192 k-points, spin-polarised, light settings) on 4 vCPUs (AMD EPYC), summing to 2.5 min.", "r²SCAN single point, 3 runs (20 atoms, spin-polarised, light settings): from 16 s (100 k-points) to 31 s (98 k-points) on 16 vCPUs (AMD EPYC), summing to 74 s.", "r²SCAN relaxation (10 atoms, 196 k-points, 5 steps): 18 s on 4 vCPUs (AMD EPYC).", "r²SCAN relaxation (10 atoms, 486 k-points, 4 steps): 17 s on 16 vCPUs (AMD EPYC).", "r²SCAN single point with band energies (10 atoms, 256 k-points, bands at 126 k-points): 16 s on 16 vCPUs (AMD EPYC).", "r²SCAN single point with density of states (10 atoms, 147 k-points, 1,176-point k-mesh for the density of states): 26 s on 4 vCPUs (AMD EPYC).", "r²SCAN+SOC single point with density of states (10 atoms, 147 k-points, 1,176-point k-mesh for the density of states): 54 s on 16 vCPUs (AMD EPYC).", "Together these used 56 vCPU-minutes."]}}